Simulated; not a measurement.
{"formula": "AuInSn", "space_group": "P4_2/mmc", "property": "electric field gradients and quadrupole couplings", "method": {"name": "r²SCAN", "program": "dft", "known_error": "These runs use's own PAW data, which differ from the ground state's."}, "notes": ["The gradients are for atoms at rest. Vzz is the tensor's principal value of largest size. A coupling is the size of eQVzz/h, for the isotope's tabulated quadrupole moment Q (Stone, IAEA, INDC(NDS)-0833, 2021).", "Spin–orbit coupling is left out, which can move the gradients at and beside Au, In and Sn. In our tests it moved some heavy elements' by next to nothing, and Bi's in Bi₂Se₃ by over half.", "The remaining notes are on the crystal's structure and ground state.", "r²SCAN puts grey tin, the reference for Sn, about 0.1 eV per atom too far below white tin, the metal (against the real difference in Mehl et al., arXiv:2010.07168). So a metal's formation energy can be about 0.1 eV too high for each Sn atom, as our fit to measured intermetallics also finds, with a wide scatter. That changes its energy above the hull only where elemental Sn is a competing phase."], "caution": "Some of these results are doubtful; see the notes after them.", "values": {"sites": {"Au": {"Vzz_1e21_V_per_m2": 1.34, "asymmetry": 0.01, "Vzz_axis": "at right angles to c", "isotope": "197Au", "quadrupole_coupling_size_MHz": 17.8, "highest_NQR_line_MHz": 8.89}, "In": {"Vzz_1e21_V_per_m2": -2.82, "asymmetry": 0.0, "isotope": "115In", "quadrupole_coupling_size_MHz": 52.6, "highest_NQR_line_MHz": 8.76}, "Sn": {"Vzz_1e21_V_per_m2": 1.96, "asymmetry": 0.0}}}, "structure": {"cell": {"a": 4.705, "c": 6.627}, "sites": [["Au", "2c", 0, 0.5, 0], ["In", "2e", 0, 0, 0.25], ["Sn", "2f", 0.5, 0.5, 0.25]], "relaxed_in": "r²SCAN", "starting_structure": "a calculated one from the Alexandria database"}, "ground_state": {"method": "r²SCAN", "program": "dft", "energy_above_hull_meV_per_atom": 19, "magnetic_order": "none"}, "notes_on_the_results": {"notes": ["At Au, a coarser mesh of k-points changes the gradient by 11%.", "Among the atoms of Au, Vzz lies along 2 different directions.", "By Löwdin's projections in the DFT code, Au's d orbitals hold 9.59 electrons, and dxy + dx²−y² − (dxz + dyz)/2 − dz² is −0.01, with z along the axis of Vzz. These counts move charge from anions to cations, so they compare only between sites with like neighbours, and to about 0.03 electron. A positive imbalance makes Vzz more positive, but uneven p orbitals, which aren't counted, often outweigh it.", "The gradient at Au is less sure than the known error says. Those of linear gold(I) were 11 to 38% too small, and those of square-planar gold(III) up to 1.9 mm/s off, most of all where the measured one is near zero.", "At In and Sn, a coarser mesh of k-points may change the gradient by up to a quarter, or by 0.04 × 10²¹ V/m² where it is small."]}, "run_times": {"this_property": ["r²SCAN single point with electric field gradients (6 atoms, 2,704 k-points): 56 s on 4 vCPUs (Intel Xeon).", "r²SCAN single point with electric field gradients on a coarser k-mesh as a check (6 atoms, 1,280 k-points): 13 s on 4 vCPUs (Intel Xeon).", "r²SCAN single point (6 atoms, 640 k-points): 14 s on 4 vCPUs (AMD EPYC).", "Together these used 5.5 vCPU-minutes."]}}